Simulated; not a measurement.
{"material": "amorphous Ge₂₉Si₂₈Te₄₃", "family": "selector and phase-change alloys", "design": {"base": "Te", "second": "Ge", "second_percent": 29, "third": "Si", "third_percent": 28, "fourth": null, "fourth_percent": 0}, "nominal_atomic_percent": {"Ge": 29.0, "Si": 28.0, "Te": 43.0}, "method": "One cell of this glass, which learned potentials quenched from the melt and DFT then relaxed. One cell's values scatter about the glass's. The melts were cooled under a load, which was chosen to bring six trial glasses near their measured densities. So fast a quench leaves more disorder than a real glass has, and the composition may really crystallise or unmix. VASP then calculated the cells in r²SCAN+rVV10 at one k-point, without spin. A cell counts as relaxed if no force is over 0.15 eV/Å. A learned potential proposes how the ions follow a strain or a field, and directions in which it slides are pinned. That can leave one cell's modulus a fifth too high. The moduli are Voigt's averages, an upper bound. Neighbours are counted within 0.4 Å of the sum of their covalent radii but not across four-membered rings, and their means are over the atoms. The mean bond length averages each kind of bond's median. The formation energy is from the elements' crystals and molecules, whose runs had their own cutoff and k-meshes, with no correction. The electrons' responses are plain r²SCAN's. The spectrum is of independent electrons on a finer mesh, with the empty bands raised by HSE06's shift. Tauc's line is fitted where α is 100,000 to 400,000 per cm. The index is at 1550 nm, from that spectrum alone. The index leaves out the defects' absorption, below the Tauc gap or under 0.25 eV in r²SCAN. A nearly gapless cell's index can be a fifth from the others'.", "check_against_measurements": {"summary": "Against measurements on chalcogenide films and glasses, this method's mean error, and its root-mean-square error in a change, were: density 3% low and 4% (32 cases, and 1 with no value); Young's modulus 14% low and 20% (32 cases); index 7% high and 11% (18 cases); dielectric constant κ 4% high and 24% (8 cases, and 2 with no value); Tauc gap 22% low and 29% (27 cases). Over amorphous materials of all sorts, they were 1% high and 2% for 50 bond lengths, and 1% high and 13% for 53 coordination numbers. Between like materials the Tauc gap did no better than predicting no change. There were too few cases to judge dielectric constant κ. No formation energy or thermal conductivity was compared.", "properties": {"density": {"bar": "met", "least_change_taken_as_resolved": "10%"}, "Young's modulus": {"bar": "missed, with an error in a change of 20%, against a bar of 13% and 44% for predicting no change", "least_change_taken_as_resolved": "22%"}, "refractive index": {"bar": "missed, with an error in a change of 11%, against a bar of 3.5% and 22% for predicting no change", "least_change_taken_as_resolved": "13%"}, "mean bond length": {"bar": "missed, with an error in a change of 2.7% among films, against a bar of 2% and 22% for predicting no change", "least_change_taken_as_resolved": "4%"}, "mean coordination number": {"bar": "missed, with an error in a change of 13% (15% among films), against a bar of 10% and 69% for predicting no change", "least_change_taken_as_resolved": "17%"}}, "failed": {"Tauc gap, between like materials": "an error in a change of 29%, against a bar of 9% and 24% for predicting no change"}}, "atoms_in_the_cell": {"Ge": 29, "Si": 28, "Te": 43}, "density_g_per_cm3": 4.706, "youngs_modulus_gpa": 35.124, "mean_coordination": 3.12, "mean_bond_length_angstrom": 2.541, "formation_energy_ev_per_atom": 0.102, "static_dielectric_constant": 20.792, "refractive_index": 4.12, "tauc_gap_ev": 0.664, "bulk_modulus_gpa": 26.41, "shear_modulus_gpa": 13.738, "electronic_dielectric_constant": 14.595, "hse06_gap_between_levels_at_gamma_ev": 0.666, "failures": [], "structure_from_the_learned_potential": {"cubic_cell_side_angstrom": 14.364, "positions_angstrom": {"Ge": [[13.106, 11.764, 5.001], [10.455, 5.016, 2.708], [8.445, 5.674, 8.895], [3.864, 6.951, 9.449], [11.68, 11.098, 3.09], [4.587, 9.319, 6.566], [9.427, 11.458, 3.908], [5.84, 8.102, 2.668], [8.107, 0.61, 3.76], [7.837, 2.784, 4.877], [2.878, 8.838, 10.851], [1.13, 5.531, 12.344], [6.315, 6.61, 9.893], [10.296, 1.98, 9.449], [0.988, 5.808, 3.967], [12.89, 2.037, 14.207], [6.389, 13.445, 2.81], [2.899, 12.608, 4.962], [7.962, 10.9, 7.447], [6.288, 0.648, 13.498], [14.153, 13.625, 7.636], [9.643, 13.563, 5.095], [6.336, 6.298, 0.174], [4.953, 0.183, 1.124], [11.436, 12.155, 0.797], [1.941, 11.048, 10.043], [1.505, 0.097, 5.867], [2.784, 13.155, 1.035], [9.672, 7.405, 7.72]], "Si": [[4.814, 2.413, 1.982], [5.904, 10.148, 8.417], [9.288, 13.253, 0.505], [5.858, 9.785, 4.531], [11.772, 8.848, 2.408], [9.173, 0.972, 1.627], [6.57, 8.98, 10.369], [4.893, 11.836, 3.752], [13.968, 8.04, 1.927], [12.166, 6.387, 10.327], [6.878, 2.555, 7.127], [2.802, 4.529, 13.793], [0.491, 13.515, 12.612], [8.014, 4.49, 3.19], [8.099, 10.0, 5.247], [6.462, 4.069, 1.435], [1.96, 2.153, 4.69], [10.149, 8.622, 0.779], [2.878, 3.63, 1.609], [9.631, 9.667, 8.599], [1.046, 7.962, 12.266], [8.6, 13.236, 7.251], [8.859, 3.419, 8.039], [9.037, 7.853, 5.43], [4.249, 3.755, 12.041], [13.06, 0.909, 10.835], [3.039, 11.137, 6.828], [8.098, 11.933, 2.008]], "Te": [[13.153, 4.596, 11.825], [7.039, 6.426, 4.589], [4.96, 1.424, 11.346], [2.093, 0.586, 8.371], [4.129, 10.863, 1.569], [2.615, 4.691, 10.201], [13.297, 12.728, 10.815], [0.944, 11.744, 3.434], [11.651, 10.721, 7.738], [2.667, 12.383, 12.782], [13.935, 5.508, 1.748], [5.01, 9.593, 12.237], [0.85, 9.305, 0.091], [6.39, 0.075, 7.277], [8.861, 9.787, 11.021], [4.509, 1.953, 4.461], [8.034, 2.592, 14.29], [9.891, 13.758, 9.326], [10.021, 6.18, 0.262], [3.742, 6.788, 14.101], [0.861, 1.571, 11.961], [0.794, 8.441, 4.168], [12.061, 6.274, 7.796], [4.247, 12.094, 8.93], [0.755, 10.594, 7.624], [9.822, 5.739, 11.129], [11.376, 10.131, 13.495], [11.026, 1.453, 12.261], [12.137, 14.275, 5.039], [6.498, 5.006, 12.022], [3.353, 7.059, 6.883], [3.456, 5.501, 3.236], [7.694, 9.575, 1.001], [4.86, 3.656, 7.849], [0.729, 4.013, 5.898], [7.96, 13.178, 12.699], [1.037, 2.059, 2.318], [12.859, 2.056, 8.615], [11.273, 2.26, 2.075], [10.225, 3.405, 5.904], [11.265, 7.323, 4.374], [13.603, 13.715, 0.501], [13.501, 8.533, 10.674]]}}, "structure_relaxed_by_dft": {"cubic_cell_side_angstrom": 14.352, "positions_angstrom": {"Ge": [[13.092, 11.594, 5.04], [10.555, 4.967, 2.713], [8.514, 5.682, 8.865], [3.766, 6.934, 9.468], [11.649, 11.148, 3.048], [4.506, 9.25, 6.51], [9.364, 11.435, 3.873], [5.785, 8.082, 2.582], [8.089, 0.577, 3.743], [7.896, 2.767, 4.844], [2.842, 8.839, 10.863], [1.142, 5.501, 12.353], [6.252, 6.45, 9.725], [10.195, 1.85, 9.5], [0.937, 5.83, 3.955], [12.889, 2.014, 14.331], [6.36, 13.402, 2.813], [2.833, 12.582, 4.936], [7.815, 10.889, 7.42], [6.316, 0.666, 13.493], [14.111, 13.82, 7.762], [9.601, 13.523, 5.115], [6.474, 6.199, 14.35], [4.978, 0.216, 1.12], [11.419, 12.134, 0.725], [1.849, 11.005, 10.027], [1.44, 0.084, 5.872], [2.841, 13.173, 1.033], [9.676, 7.433, 7.648]], "Si": [[4.847, 2.441, 2.01], [5.779, 10.07, 8.393], [9.28, 13.235, 0.433], [5.783, 9.724, 4.479], [11.728, 8.895, 2.348], [9.178, 0.925, 1.62], [6.502, 8.834, 10.299], [4.848, 11.8, 3.765], [13.933, 8.083, 1.886], [12.197, 6.409, 10.31], [7.028, 2.631, 7.121], [2.843, 4.564, 13.797], [0.585, 13.508, 12.673], [8.079, 4.516, 3.182], [8.002, 9.989, 5.218], [6.522, 4.074, 1.432], [1.961, 2.125, 4.703], [10.125, 8.643, 0.711], [2.912, 3.656, 1.614], [9.476, 9.646, 8.612], [1.077, 7.943, 12.318], [8.548, 13.201, 7.283], [9.027, 3.447, 8.004], [8.979, 7.866, 5.375], [4.198, 3.714, 12.016], [13.089, 1.01, 10.96], [2.953, 11.069, 6.769], [8.061, 11.928, 1.949]], "Te": [[13.11, 4.63, 11.868], [7.017, 6.428, 4.539], [4.76, 1.305, 11.457], [2.159, 0.686, 8.342], [4.091, 10.83, 1.581], [2.564, 4.615, 10.158], [13.382, 12.803, 10.81], [0.846, 11.724, 3.351], [11.491, 10.948, 7.94], [2.78, 12.386, 12.801], [13.979, 5.549, 1.647], [5.02, 9.633, 12.18], [0.855, 9.363, 0.093], [6.463, 0.21, 7.644], [8.746, 9.752, 11.023], [4.513, 1.896, 4.476], [8.082, 2.624, 14.286], [10.236, 13.416, 9.169], [10.046, 6.187, 0.257], [3.872, 6.798, 14.016], [0.944, 1.592, 12.079], [0.723, 8.499, 4.174], [12.154, 6.483, 7.761], [4.173, 12.049, 8.899], [0.681, 10.549, 7.625], [9.851, 5.9, 11.107], [11.336, 10.141, 13.368], [11.042, 1.419, 12.382], [12.131, 14.137, 5.285], [6.495, 4.821, 11.871], [3.155, 7.069, 6.922], [3.438, 5.518, 3.268], [7.646, 9.581, 0.936], [5.074, 3.923, 7.729], [0.669, 4.0, 5.861], [7.967, 13.222, 12.585], [1.065, 2.081, 2.317], [12.771, 2.131, 8.724], [11.31, 2.048, 2.216], [10.335, 3.323, 5.849], [11.202, 7.315, 4.273], [13.621, 13.685, 0.567], [13.56, 8.517, 10.675]]}}, "run_times": ["melt and quench on a learned NEP in LAMMPS, and an anneal on PET-MAD-S 1.6, 6 runs (100 atoms): 748 to 1,297 s each on 4 vCPUs (AMD EPYC, Intel Xeon).", "r²SCAN+rVV10 relaxation in VASP, 6 runs (100 atoms): 532 to 1,060 s each on 16 vCPUs (AMD EPYC).", "r²SCAN response to a field in VASP, 4 runs (100 atoms): 1,809 to 2,609 s each on 16 vCPUs (AMD EPYC).", "r²SCAN+rVV10 force constants in VASP, 4 runs (100 atoms): 351 to 636 s each on 16 vCPUs (AMD EPYC, Intel Xeon).", "r²SCAN+rVV10 elastic constants in VASP, 6 runs (100 atoms): 795 to 1,401 s each on 16 vCPUs (AMD EPYC).", "HSE06 levels in VASP, 4 runs (100 atoms): 154 to 217 s each on 16 vCPUs (AMD EPYC, Intel Xeon).", "r²SCAN optical spectrum in VASP, 4 runs (100 atoms): 428 to 657 s each on 16 vCPUs (AMD EPYC, Intel Xeon)."]}